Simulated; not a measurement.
{"formula": "Ba3BP3O12", "space_group": "Ibca", "property": "large polarons", "method": {"name": "r²SCAN, by Fröhlich's model and Feynman's solution of it, from the band masses, the Born charges and the vibrations at Γ", "program": "dft", "known_error": "In our tests on six simple semiconductors and halides, the electrons' coupling lay within 20% of the value that follows from measurements in five (listed by Devreese, arXiv:cond-mat/0004497) and was half of it in CuCl (whose measured phonon we took from memory), and holes, edges of d or f bands and compounds of Pb, Bi or Po weren't tested."}, "notes": ["Masses are in electron masses, at the polar phonons' energy from each band edge, and α is the Fröhlich coupling. The model leaves out short-range forces, which can trap a carrier whatever its α.", "Here k is in the reciprocal vectors of the cell that is given.", "The remaining notes are on the crystal's structure and ground state.", "The gap in r²SCAN is typically 20 to 30% too narrow, by our tests."], "structure": {"cell": {"a": 7.094, "b": 14.318, "c": 22.33}, "sites": [["Ba", "8d", 0.25, 0.0676, 0], ["Ba", "16f", 0.1496, 0.1133, 0.3238], ["B", "8e", 0, 0.25, 0.0833], ["P", "8d", 0.25, 0.3226, 0], ["P", "16f", 0.1624, 0.1231, 0.1597], ["O", "16f", -0.0014, 0.1645, 0.1177], ["O", "16f", 0.0516, 0.0752, 0.2095], ["O", "16f", 0.0982, 0.1175, 0.4719], ["O", "16f", 0.1714, 0.2502, 0.5463], ["O", "16f", 0.2078, 0.2002, 0.8185], ["O", "16f", 0.2284, 0.0516, 0.878]], "relaxed_in": "r²SCAN", "starting_structure": "a measured one from the Crystallography Open Database"}, "values": {"electron_frohlich_coupling": 3.89, "electron_polaron_binding_meV": 166, "electron_polaron_mass_m_e": 1.3, "hole_frohlich_coupling": 19.4, "hole_polaron_binding_meV": null, "hole_polaron_mass_m_e": null, "mean_longitudinal_polar_phonon_meV": 40}, "ground_state": {"method": "r²SCAN", "program": "dft", "energy_above_hull_meV_per_atom": 3, "magnetic_order": "none"}, "notes_on_the_results": {"notes": ["ε∞ is 2.68 and ε₀ is 9.48, and 1/ε∞ − 1/ε₀, as a mean over directions, is 0.266. The longitudinal polar modes that screen most lie between 13 and 146 meV. One mean stands for them only roughly.", "Electrons, at Γ: the conductivity mass is 0.52, and α uses ⟨√m⟩² = 0.52. Summed over the polar modes, α is 3.89, and with a mean phonon of 40 meV the length √(ħ/2mω) is 13.5 Å. The polaron is bound by 166 meV, and its mass is 1.3.", "Holes, at the zone-boundary point k = (0, 0, 1): the conductivity mass is 13, and α uses ⟨√m⟩² = 12. Summed over the polar modes, α is 19.43, and with a mean phonon of 40 meV the length √(ħ/2mω) is 2.8 Å. The polaron is bound by 1700 meV, and its mass is 42000. With the band's anisotropy, the coupling adds to the polaron's mass, to first order, as α = 23.26 would in a round band. By direction and band, the masses run from about 5.4 to 33 or more, so one mass stands for them only roughly. The polaron's binding and mass count as no value, since so strongly coupled a carrier may well trap itself and hop, which a large polaron's model doesn't describe. Many carriers would lie further from the edge than the band was followed, so the conductivity mass and the polaron's mass are rough. At Γ the valence bands are within 0.02 eV of this edge, which a parabola with that conductivity mass wouldn't be, so the holes' values are rough.", "Each band within 0.12 eV of an edge is calculated out to 0.4 Å⁻¹ from it, and interpolated smoothly between the calculated directions. The conductivity mass is from the carriers' mean squared speed in those bands, by Boltzmann's weights. Their kT is set to two fifths of the phonons' energy, so that a parabolic band's current would be carried at that energy.", "For the coupling and the range of masses, a band is taken as a parabola in each direction, which understates α and the polaron's mass where it flattens further out. Where it doesn't reach the phonons' energy, the parabola is fitted where it comes nearest to that, and is rough. In the coupling, a split-off band counts by its Boltzmann factor at 300 K, or is left out if it's over 0.04 eV away and flat in some direction. A polaron's mass is the conductivity mass times the factor that Feynman's whole solution gives for the ellipsoid that best fits its band."]}, "run_times": {"this_property": ["r²SCAN DFPT Γ-point phonons, permittivity and Born charges with their ground state (76 atoms, 12 k-points, further k-points of its own for the field's response): 11 min on 16 vCPUs (Intel Xeon).", "r²SCAN single point with band energies, 2 runs (76 atoms, 12 k-points, bands at 56 k-points): 85 s to 1.8 min each on 16 vCPUs (Intel Xeon).", "Together these used 3.8 vCPU-hours."]}}